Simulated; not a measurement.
{"formula": "K5InBr6", "space_group": "C2/m", "property": "spin–orbit splittings at the band edges", "method": {"name": "r²SCAN with spin–orbit coupling", "program": "dft", "known_error": "In our tests on 11 semiconductors with no atom heavier than tellurium, r²SCAN's split-off energies were typically 5% under the measured ones (in Carrier and Wei, arXiv:cond-mat/0403409), while its gaps are usually too narrow, and its spin splittings have had only one test against measurement (Sakano et al., arXiv:1205.3005)."}, "notes": ["The bands, and so the gap, were made self-consistent with spin–orbit coupling, with no atom moved.", "The crystal has an inversion, which with time reversal keeps every level twofold, so no band's spins are split.", "Coordinates of k are in the reciprocal axes of the conventional cell.", "The remaining notes are on the crystal's structure and ground state.", "The gap of a halide in r²SCAN+rVV10 is typically 25 to 35% too narrow, by our tests."], "structure": {"cell": {"a": 8.022, "b": 13.887, "c": 8.015, "beta": 109.48}, "sites": [["K", "2a", 0, 0, 0], ["K", "4g", 0, 0.3352, 0], ["K", "4h", 0, 0.1672, 0.5], ["In", "2d", 0, 0.5, 0.5], ["Br", "4i", 0.2472, 0, 0.7504], ["Br", "8j", 0.2479, 0.168, 0.248]], "relaxed_in": "r²SCAN+rVV10", "starting_structure": "a calculated one from the Alexandria database"}, "values": {"r²SCAN_gap_without_the_coupling_eV": 3.86, "r²SCAN_gap_with_the_coupling_eV": 3.82, "valence_top_at": "zone-boundary point k = (0, 0, 0.5)", "conduction_bottom_at": "zone-boundary point k = (0, 0, 0.5)", "valence_spin_splitting_meV": 0, "valence_spin_splitting_coefficient_α_eV_Å": 0, "conduction_spin_splitting_meV": 0, "conduction_spin_splitting_coefficient_α_eV_Å": 0}, "ground_state": {"method": "r²SCAN+rVV10", "program": "dft", "energy_above_hull_meV_per_atom": 13, "magnetic_order": "none"}, "notes_on_the_results": {"notes": ["Without the coupling, neither edge is a threefold level that lies clear of the other bands, so no split-off energy is given."]}, "run_times": {"this_property": ["r²SCAN single point, 2 runs (12 atoms): 9 s (3×3×3 k-mesh) and 20 s (96 k-points) on 4 vCPUs (Intel Xeon).", "r²SCAN single point with band energies (12 atoms, 3×3×3 k-mesh, bands at 77 k-points): 14 s on 16 vCPUs (Intel Xeon).", "r²SCAN single point with band energies (12 atoms, 3×3×3 k-mesh, bands at 36 k-points): 17 s on 4 vCPUs (Intel Xeon).", "r²SCAN+SOC single point with band energies (12 atoms, 3×3×3 k-mesh, with a search for the band edges over many further k-points): 14 s on 16 vCPUs (Intel Xeon).", "Together these used 11 vCPU-minutes."]}}